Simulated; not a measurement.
{"formula": "YAl3N4", "space_group": "Cm", "property": "a dopant's or impurity's charge states, levels and formation energy", "of": {"defect": "Gd on Y's site"}, "series": ["Guests on Y's site in YAl3N4 (Cm)", "Gd on Y's site in different crystals"], "results": {"r²SCAN": {"method": {"name": "r²SCAN supercell at one k-point, searched from several starting structures in PBEsol, corrected for its size, and set against HSE06's band edges, with the energies of the states that are stable or nearly so from a larger supercell of 144 atoms, with the 4f electrons of Gd held in the core, as many as Gd³⁺ has", "program": "VASP 6.6.1 for the supercells and the alignment of the band edges, and our DFT code for the host's permittivities, gap in HSE06 and competing phases, with our own scripts for the search, the relaxations and the size correction", "known_error": "As it's run here, against 16 measured levels of s and p elements on a site (12 in Si or Ge), this method was 0.09 eV off on average, or 7% of the gap (34% at worst), where guessing mid-gap is 31% off. That passed our mark. It gave no value for 2 more. The tests of the method as it's run here weren't blind: the calculation, and our rules for which values count, were refined after results on those cases had been seen, though nothing was fitted to them. Any level at which the 4f shell of Gd gains or loses an electron is missing, and so is any charge that needs one. Formation energies were checked only for 8 interstitial 3d metals in Si, and were 0.43 eV (16%) from measured ones on average, and mostly too low.", "formation_energies": "They are VASP's, all raised by 0.18 eV, which is our DFT code's difference from it on single points at a charge of 0, each with its own elements. That is because VASP's PAW files here are lighter."}, "values": {"host_band_gap_in_HSE06_eV": 3.71, "stable_charges": [0], "transition_levels": [], "formation_energy_with_fermi_level_at_valence_band_top_eV": {"0": 0.16}, "formation_energy_with_fermi_level_in_mid_gap_eV": 0.16, "growth_for_these_energies": {"favours_the_defect": "most", "chemical_potentials_from_elements_at_0_K_eV": {"Gd": -2.62, "Y": -2.89}, "in_equilibrium_with": ["the phases into which the crystal would decompose, in its place", "solid GdN from the Materials Project", "solid YN from the Materials Project"]}}, "bader_charges": {"method": "Bader's partition of r²SCAN's density in our DFT code, on VASP's structures and spins, in units of e. They are usually much smaller than formal charges.", "by_the_cell's_charge": {"0": {"guest": 1.82, "atom_that_it_replaces": 1.93, "nearest_neighbours": [{"element": "N", "count": 4, "mean_charge": -2.24, "in_the_perfect_crystal": -2.27}]}}}, "second_code": {"method": "Our DFT code repeated the stable states in r²SCAN as single points on VASP's structures and spins, with its own PAW files and its own energies of the elements. It then searched each for a lower electronic state, with the spin free and the atoms held. The structures, the band edges, any change in a larger supercell and any hydrogen-like estimate are taken from the first calculation, so those aren't checked. For a localised carrier only the closed shell at its structure was repeated, since its energy is taken from that.", "formation_energy_from_the_elements_in_mid_gap": {"VASP_eV": 0.26, "dft_eV": 0.44, "difference_as_percent": 67.9}, "search_by_charge": {"0": "It found no state more than 0.05 eV lower."}}}, "HSE06": {"method": {"name": "HSE06 supercell at one k-point, with the atoms relaxed from where r²SCAN left them after a search in PBEsol, and corrected for its size, with r²SCAN's changes of energy in a larger supercell of 144 atoms, with the 4f electrons of Gd held in the core, as many as Gd³⁺ has", "program": "Our DFT code, after the semilocal runs in VASP 6.6.1, with our own scripts for the search, the relaxations and the size correction", "known_error": "As it's run here, against 18 measured levels of s and p elements on a site (13 in Si or Ge), this method was 0.08 eV off on average, or 9% of the gap (36% at worst), and mostly too high, where guessing mid-gap is 32% off. That passed our mark. The tests of the method as it's run here weren't blind: the calculation, and our rules for which values count, were refined after results on those cases had been seen, though nothing was fitted to them. Any level at which the 4f shell of Gd gains or loses an electron is missing, and so is any charge that needs one."}, "values": {"host_band_gap_eV": 3.73, "stable_charges": null, "transition_levels": [{"charges": "+1/0", "above_valence_band_eV": null, "below_conduction_band_eV": null}]}}, "DD-RSH-CAM": {"method": {"name": "DD-RSH-CAM supercell at one k-point, with the atoms relaxed from where r²SCAN left them after a search in PBEsol, and corrected for its size, with r²SCAN's changes of energy in a larger supercell of 144 atoms, with the 4f electrons of Gd held in the core, as many as Gd³⁺ has", "program": "Our DFT code, after the semilocal runs in VASP 6.6.1, with our own scripts for the search, the relaxations and the size correction", "known_error": "As it's run here, against 16 measured levels of s and p elements on a site (13 in Si or Ge), this method was 0.10 eV off on average, or 10% of the gap (42% at worst), and mostly too high, where guessing mid-gap is 31% off. That passed our mark. It gave no value for 2 more. The tests of the method as it's run here weren't blind: the calculation, and our rules for which values count, were refined after results on those cases had been seen, though nothing was fitted to them. Any level at which the 4f shell of Gd gains or loses an electron is missing, and so is any charge that needs one."}, "values": {"host_band_gap_eV": 4.26, "stable_charges": null, "transition_levels": [{"charges": "+2/+1", "above_valence_band_eV": null, "below_conduction_band_eV": null}, {"charges": "+1/0", "above_valence_band_eV": null, "below_conduction_band_eV": null}]}}}, "agreement": "This defect has settled charges or levels only in r²SCAN, so no other functional confirms them.", "formation_energy_from_the_elements_in_mid_gap": {"about": "The guest comes from its element at 0 K, and any atom that it replaces returns to its own, so no compound limits their chemical potentials. The Fermi level is in the middle of HSE06's gap, and each method has its own lowest charge there. The elements have r²SCAN's structures and magnetic orders in each method, but for weak moments and moves worth under 0.05 eV, and any change that r²SCAN found in a larger supercell is added in each. Unless it's noted otherwise, the r²SCAN and rev-vdW-DF2 values are VASP's, shifted by our DFT code's difference from it on single points in r²SCAN. The HSE06 value comes from the same code and supercells as its levels, with no dispersion forces. The rev-vdW-DF2 value comes from single points in VASP on r²SCAN's structures and spins, at each charge within 0.5 eV of the lowest in r²SCAN. HSE06's and rev-vdW-DF2's formation energies haven't been checked against measurements. HSE06's value rests on elemental Y, and a hybrid is poorly suited to a metal with partly filled d bands. The 4f electrons of Gd are held in the core, in the metal too, which may move all these values alike by some tenths of an eV.", "r²SCAN": {"program": "VASP, shifted towards our DFT code", "charge": 0, "energy_eV": 0.44}, "HSE06": {"program": "our DFT code", "charge": 0, "energy_eV": 0.53, "by_charge_with_fermi_level_at_valence_band_top_eV": {"0": 0.53}}, "rev-vdW-DF2": {"program": "VASP, shifted towards our DFT code", "charge": 0, "energy_eV": 0.54}, "agreement": {"on_the_sign": "they agree", "spread_eV": 0.1, "spread_as_percent_of_the_mean_size": 20}}, "explaining_quantities": {"about": "These are for the first supercell, and the charges that came out stable, except those whose energy is only an estimate. Each functional relaxes from the last one's structure, and stops once it's predicted to gain under 8 meV more (16 in r²SCAN, after its first step), so distances may be a few hundredths of an Å off its own minimum, or still the last one's. One k-point can split bonds that should be equal, by as much as 6% for a soft centre in a narrow gap, and so a splitting of that size doesn't show a real distortion. A guest's move off its site may be false too. Orbitals are Kohn–Sham ones at the supercell's one k-point, which misses the band edges, and count from that functional's own valence-band top with no correction for the cell's charge, so they aren't transition levels. The nearest atoms needn't all be bonded.", "host_band_edges_on_r²SCAN's_structure_with_the_mean_potentials_aligned": {"r²SCAN": {"valence_band_top_eV": 0.0, "conduction_band_bottom_eV": 2.99}, "HSE06": {"valence_band_top_eV": -0.67, "conduction_band_bottom_eV": 3.04}}, "host_static_permittivity_in_r²SCAN_principal_values": [9.7, 9.8, 11.6], "r²SCAN": {"moments_and_shares": "within VASP's atomic spheres", "nearest_atoms_of_the_replaced_atom_Å": {"N": [2.13, 2.13, 2.2, 2.21]}, "by_charge": {"+1": {"is_settled": false, "nearest_atoms_Å": {"N": [2.13, 2.13, 2.24, 2.25]}, "guest_off_its_site_Å": 0.14, "largest_move_of_a_host_atom_Å": 0.16, "percent_of_the_trapped_carrier_on_the_guest": 18}, "0": {"no_atom_moved_in_this_functional": true, "nearest_atoms_Å": {"N": [2.15, 2.15, 2.22, 2.24]}, "guest_off_its_site_Å": 0.01, "largest_move_of_a_host_atom_Å": 0.03, "the_cell's_moment_μB": 0, "highest_filled_orbital": {"eV": -0.02, "percent_on_the_guest": 6}, "lowest_empty_orbital": {"eV": 3.75, "percent_on_the_guest": 2}}}}, "HSE06": {"moments_and_shares": "Hirshfeld's and Voronoi's, in our DFT code", "nearest_atoms_of_the_replaced_atom_Å": {"N": [2.12, 2.12, 2.19, 2.21]}, "by_charge": {"+1": {"is_settled": false, "nearest_atoms_Å": {"N": [2.12, 2.13, 2.25, 2.27]}, "guest_off_its_site_Å": 0.14, "largest_move_of_a_host_atom_Å": 0.21, "the_cell's_moment_μB": 1, "moment_on_the_guest_μB": 0.07, "highest_filled_orbital": {"eV": -0.04, "percent_on_the_guest": 1}, "lowest_empty_orbital": {"eV": 0.95, "percent_on_the_guest": 7}}, "0": {"is_settled": false, "nearest_atoms_Å": {"N": [2.15, 2.15, 2.23, 2.24]}, "guest_off_its_site_Å": 0.01, "largest_move_of_a_host_atom_Å": 0.04, "the_cell's_moment_μB": 0, "highest_filled_orbital": {"eV": -0.03, "percent_on_the_guest": 2}, "lowest_empty_orbital": {"eV": 4.53, "percent_on_the_guest": 2}}}}, "DD-RSH-CAM": {"moments_and_shares": "Hirshfeld's and Voronoi's, in our DFT code", "nearest_atoms_of_the_replaced_atom_Å": {"N": [2.12, 2.12, 2.19, 2.21]}, "by_charge": {"+2": {"is_settled": false, "nearest_atoms_Å": {"N": [2.16, 2.16, 2.23, 2.26, 2.63]}, "guest_off_its_site_Å": 0.34, "largest_move_of_a_host_atom_Å": 0.95, "the_cell's_moment_μB": 0, "highest_filled_orbital": {"eV": 0.07, "percent_on_the_guest": 2}, "lowest_empty_orbital": {"eV": 4.19, "percent_on_the_guest": 13}}, "+1": {"is_settled": false, "nearest_atoms_Å": {"N": [2.13, 2.13, 2.26, 2.29]}, "guest_off_its_site_Å": 0.14, "largest_move_of_a_host_atom_Å": 0.22, "the_cell's_moment_μB": 1, "moment_on_the_guest_μB": 0.07, "highest_filled_orbital": {"eV": -0.06, "percent_on_the_guest": 1}, "lowest_empty_orbital": {"eV": 2.0, "percent_on_the_guest": 9}}, "0": {"is_settled": false, "nearest_atoms_Å": {"N": [2.15, 2.15, 2.23, 2.25]}, "guest_off_its_site_Å": 0.01, "largest_move_of_a_host_atom_Å": 0.04, "the_cell's_moment_μB": 0, "highest_filled_orbital": {"eV": -0.03, "percent_on_the_guest": 2}, "lowest_empty_orbital": {"eV": 5.14, "percent_on_the_guest": 2}}}}}, "structure": {"host": {"relaxed_in": "r²SCAN", "relaxed_by": "our DFT code", "cell": {"a": 11.845, "b": 3.271, "c": 5.736, "beta": 118.34}, "sites": [["Y", "2a", 0, 0, 0], ["Al", "2a", 0.2359, 0, 0.8852], ["Al", "2a", 0.4979, 0, 0.4855], ["Al", "2a", 0.7508, 0, 0.414], ["N", "2a", 0.053, 0, 0.6809], ["N", "2a", 0.3036, 0, 0.2896], ["N", "2a", 0.5731, 0, 0.2669], ["N", "2a", 0.7878, 0, 0.784]], "starting_structure": "an ordered model of a disordered alloy, made by putting other elements into a structure from the Materials Project or the Crystallography Open Database and relaxing it with the learned potential PET-OMat"}, "defect_in_r²SCAN": {"supercell_vectors_Å": [[0.0, -9.812, 0.0], [9.133, 0.0, 5.029], [-8.634, -4.906, 5.067]], "the_16_nearest_atoms_from_the_guest_by_charge_Å": {"+1, not settled": [["N", 0.01, -1.61, 1.39], ["N", 0.0, 1.61, 1.39], ["N", 1.46, 0.0, -1.7], ["N", -2.01, 0.0, -1.03], ["N", 2.67, 0.0, 1.47], ["Al", 3.06, 0.0, -0.52], ["Al", 1.72, -1.64, 2.14], ["Al", 1.72, 1.64, 2.14], ["Al", -1.5, 0.0, -2.91], ["Y", -0.14, -3.27, 0.06], ["Y", -0.14, 3.27, 0.06], ["Al", -1.48, -1.62, 2.5], ["Al", -1.48, 1.62, 2.5], ["Al", 1.21, 1.7, -2.6], ["Al", 1.21, -1.7, -2.6], ["Al", -2.93, -1.62, -0.52]], "0": [["N", 0.15, -1.65, 1.36], ["N", 0.15, 1.65, 1.37], ["N", 1.52, 0.0, -1.62], ["N", -1.95, 0.0, -1.09], ["Al", 3.12, 0.0, -0.58], ["N", 2.81, 0.0, 1.46], ["Al", 1.86, -1.64, 2.09], ["Al", 1.86, 1.64, 2.09], ["Al", -1.34, 1.64, 2.46], ["Al", -1.34, -1.64, 2.46], ["Al", -1.36, 0.0, -2.96], ["Y", 0.0, 3.27, 0.0], ["Y", 0.01, -3.28, 0.0], ["Al", -2.82, -1.63, -0.57], ["Al", -2.82, 1.64, -0.57], ["Al", 1.38, 1.63, -2.6]]}}}, "notes": {"on all the methods": ["Charges from +2 to −2 were calculated, in a supercell of 72 atoms whose images lie 9.8 Å apart. There, at one mean-value k-point, away from Γ, VASP relaxed 44 defect structures with PBEsol, and then, with r²SCAN, the best at each charge that the defect held. A relaxation stops, often at its first step in the second functional, once it is predicted to gain under 4 meV more in the first or 8 meV in the second (16 after its first step), and that gain is counted. One that runs out of steps may have up to 50 meV left. The size correction (after Kumagai and Oba) uses a static permittivity of 9.7 to 11.6 by axis. Of the structures in PBEsol, 16 began from random distortions, at charges of +2 and 0, and twelve of these came to no usable end. Where PBEsol left other forms near the best there, the lowest few were relaxed in r²SCAN too. Last, two in PBEsol began from the best structure of a nearby charge. That stage found no clearly lower state that is counted.", "An electron that might trap itself beside it wasn't sought.", "Only the nearest neighbours are listed, so longer bonds may be left out.", "Every value leaves out spin–orbit coupling, which in r²SCAN hardly changes the host's gap.", "The host was relaxed with its symmetry kept. On a coarser k-mesh that both codes took, VASP's gap with the supercell's PAW files differs from our DFT code's in HSE06 by −0.021 eV (−0.6%), and in DD-RSH-CAM by −0.032 eV (−0.8%).", "DD-RSH-CAM's share of exact exchange comes from the electronic permittivity in r²SCAN, and wasn't made self-consistent. Fitted to the screening in the random-phase approximation on r²SCAN's bands, its inverse range is 1.39 Å⁻¹.", "The search can still miss a lower structure. In 91 settled defects of a random sample, twelve further random starting structures at each charge that they held lowered the least energy at some Fermi level by over 0.1 eV in 11, in r²SCAN's first supercell. The median of those falls was 0.4 eV (17% of the gap), and the largest 1.9 eV. Counting unstable charges too, 27 of 424 states fell by over 0.1 eV. This record's values include no such further random structures.", "To scale any error here, 0.1 eV is 2.7% of this crystal's gap in HSE06. The tests and other runs of ours that the methods' notes cite mostly used earlier builds of the programs."], "on r²SCAN": ["Aligned by the mean electrostatic potential, HSE06's valence-band top lies 0.67 eV below r²SCAN's, and its conduction-band bottom 0.05 eV above r²SCAN's, whose gap is 2.99 eV with the supercell's settings. Unless it is said below, a deep level stays put while those edges move, so its depth changes by that edge's shift.", "With r²SCAN, VASP also relaxed the states that are stable or nearly so in a larger supercell, of 144 atoms whose images lie 12.4 Å apart, and corrected them likewise. That changed their energies by 0.00 eV at +1 with the hole trapped and 0.00 eV at 0. The results include those changes, while the structures and the relaxation that follows a capture are the first cell's. Any other charge takes the change of the nearest one that was repeated without a trapped carrier. Counting from the valence-band top, the first cell alone gave (+1/0) at 0.25 eV. Not all of that is settled.", "At a charge of 0, it has 4 N at 2.15 to 2.24 Å, where Y had 4 N at 2.12 to 2.21 Å. At a charge of +1 the defect has the localised hole. 32% of its orbital is on one N, with 18% on one Gd and 17% in all on two more N nearby. The first N's 3 bonds to Al, of 1.91 Å, lengthen by between 0.03 and 0.07 Å, and its bond to Gd, of 2.22 Å, lengthens by 0.02 Å.", "At a charge of +2 it or the atoms near it can rearrange, but the best such structure that was found misses being stable by 0.46 eV where it comes nearest: it has 4 N at 2.14 to 2.25 Å, where Y had 4 N at 2.12 to 2.21 Å, and lies 0.3 Å off the site, and 2 N atoms have moved 0.7 to 1.0 Å off their sites, and two N have formed a bond of 1.62 Å.", "These energies put the crystal 276 meV per atom above its competing phases of other formulas, so it is taken as level with them, which narrows the chemical potentials' range or fixes them.", "The following capture's numbers are only for information, and aren't settled, since the energy of one of its two charges isn't. At a charge of +1 the defect can capture an electron from the conduction-band bottom, which frees 3.46 eV. The atoms then move, by 2.1 amu^½ Å in mass-weighted distance, and give 0.48 eV to phonons, so the emission peaks at 2.98 eV. Of that relaxation, 0.18 eV is the correction for the cell's size, mostly for the ions' polarisation beyond it. The motion and its forces are only those within the cell. By the forces that set off that motion, the phonons' mean energy is 62 meV, and so the Huang–Rhys factor is 7.7. That makes the band 0.41 eV wide at half its height in the cold, and 0.44 eV at 300 K. The two states' parabolas cross 4.6 eV up, which is the classical barrier to capture without light. Any error in HSE06's gap passes into these energies.", "The 4f electrons of Gd are held in the core, so any band edge, level or trapping that they would bring is left out.", "A hole traps itself beside it by 0.25 eV, and in the perfect crystal by perhaps 0.18 eV, so the defect hardly binds it, and the energy and levels at a charge of +1 aren't counted.", "These numbers aren't settled, and are only for information. With the Fermi level at the valence-band top, the formation energy came out at 0.37 eV at a charge of +2 and −0.09 eV at +1. A localised carrier's energy is from an orbital of the distorted cell without it, and moves with its band edge from r²SCAN to HSE06. Counted from the valence-band top, the runs put the level (+1/0) at 0.25 eV.", "N₂ is taken as no richer than at 1000 K and 1 bar, and all else is at 0 K. No growth is in equilibrium with so unstable a crystal. ", "In GaN, two holes that spread as far over their neighbours as this one still came out about 0.2 eV too deep, or 6% of its gap, in the larger supercell. HSE06 often makes so wide a gap too narrow, by a few tenths of an eV or, in the widest, by over 2 eV, so levels may lie further from one edge or both than is given, and one just inside the true gap may be missed. The edges' error also passes into the formation energies of charged states, and of those with a shallow or localised carrier.", "The chemical potentials rest on energies at 0 K in r²SCAN, by our DFT code, of the elements, the host and any competing phases, each relaxed within its symmetry and searched for lower magnetic states in small cells. Those phases were picked from lists of known and predicted crystals by earlier calculations and learned potentials' estimates, so one may have been missed. Unmeasured cells that seem to be only the host with a little of the guest weren't counted.", "The formation energy depends only on the difference between the two chemical potentials, and other pairs may give the same.", "In our DFT code's runs too the 4f electrons of Gd were held in the core, which can put a potential that is counted from the metal some tenths of an eV off."], "on HSE06": ["Our DFT code then relaxed the perfect cell and four of the defect's structures in HSE06, on the same lattice. The perfect cell's atoms moved by up to 0.01 Å, which gained 0.02 eV, and the defect's structures were given the same moves beforehand. The valence-band top and the gap of 3.73 eV are HSE06's by our DFT code for the crystal's own cell, whose atoms were relaxed likewise, but on a k-mesh and with its symmetry kept. That widened the gap by 0.02 eV.", "The study in r²SCAN has these doubts. A hole traps itself beside it by 0.25 eV, and in the perfect crystal by perhaps 0.18 eV, so the defect hardly binds it, and the energy and levels at a charge of +1 aren't counted. The hybrid started only from its structures, so a level beside a charge of +1 isn't settled here either.", "At each structure's end our DFT code searched for a lower electronic state, with the net spin free. The atoms were held in that search, so it can miss a state that is lower only once they have moved. For the states that count it found none more than 0.03 eV lower.", "With r²SCAN, VASP also relaxed the states that are stable or nearly so in a larger supercell, of 144 atoms whose images lie 12.4 Å apart, and corrected them likewise. That changed their energies by 0.00 eV at +1 and 0.00 eV at 0. HSE06 wasn't run in that cell, and its energies at those charges are given the same changes. Any other charge takes the change of the nearest one that was repeated without a trapped carrier. Where its own hole is spread and not trapped, that state takes the change of the one without it.", "As the Fermi level rises through the gap, the defect's charge seems to go from +1 to 0. (+1/0) isn't settled, and came out 0.14 eV above the valence-band top and 3.59 eV below the conduction-band bottom. No negative state was found to be stable in the gap.", "Counting from the valence-band top, the study from r²SCAN's energies, in HSE06's gap of 3.71 eV on r²SCAN's structure, has (+1/0) at 0.25 eV. That study's energy at a charge of +1 isn't plain r²SCAN's, whose self-interaction tends to spread a carrier. The trapped hole's energy is taken from its orbital, as calculated in the same structure without that carrier. Not all of that study's levels are settled.", "At a charge of 0, it has 4 N at 2.15 to 2.24 Å, where Y had 4 N at 2.12 to 2.21 Å. At a charge of +1, with one unpaired electron and 50% of the atoms' spin on one N, it has 4 N at 2.12 to 2.27 Å, where Y had 4 N at 2.12 to 2.21 Å.", "At a charge of +2 it can rearrange, but the best such structure that was found misses being stable by 0.29 eV where it comes nearest: it has 4 N at 2.16 to 2.26 Å, where Y had 4 N at 2.12 to 2.21 Å, and lies 0.3 Å off the site, and 2 N atoms have moved 0.7 to 0.9 Å off their sites, and two N have formed a bond of 1.60 Å.", "The defect's own relaxation in HSE06 gained 0.04 eV at +2, 0.02 eV at +1 and 0.00 eV at 0.", "The 4f electrons of Gd are held in the core, so any band edge, level or trapping that they would bring is left out.", "HSE06 often makes so wide a gap too narrow, by a few tenths of an eV or, in the widest, by over 2 eV, so levels may lie further from one edge or both than is given, and one just inside the true gap may be missed.", "The search can miss holes that are trapped on separate anions, and the hybrid was given a further start for them only where its notes say so, on one choice of atoms. So a state with several holes may lie lower than any here, by some tenths of an eV or more, which would move or add levels on the valence band's side."], "on DD-RSH-CAM": ["Our DFT code then relaxed the perfect cell and four of the defect's structures in DD-RSH-CAM, on the same lattice. The perfect cell's atoms moved by up to 0.01 Å, which gained 0.03 eV, and the defect's structures were given the same moves beforehand. The valence-band top and the gap of 4.26 eV are DD-RSH-CAM's by our DFT code for the crystal's own cell, whose atoms were relaxed likewise, but on a k-mesh and with its symmetry kept. That widened the gap by 0.04 eV. DD-RSH-CAM's share of exact exchange falls from 100% at short range to 20% at long range, which is the inverse of the crystal's electronic permittivity, and is half way between at 0.3 Å.", "The study in r²SCAN has these doubts. A hole traps itself beside it by 0.25 eV, and in the perfect crystal by perhaps 0.18 eV, so the defect hardly binds it, and the energy and levels at a charge of +1 aren't counted. The hybrid started only from its structures, so a level beside a charge of +1 isn't settled here either.", "At a charge of +2 the atoms that have moved form a chain of bonds from the defect to its own image, and that structure has no energy from a larger supercell. In r²SCAN, 58 other states with such a chain rose in one by a median of 0.4 eV (6% of the gap) more than is usual for their crystal and charge, so the energy and levels at that charge aren't settled.", "At each structure's end our DFT code searched for a lower electronic state, with the net spin free. The atoms were held in that search, so it can miss a state that is lower only once they have moved. For the states that count it found none more than 0.03 eV lower.", "With r²SCAN, VASP also relaxed the states that are stable or nearly so in a larger supercell, of 144 atoms whose images lie 12.4 Å apart, and corrected them likewise. That changed their energies by 0.00 eV at +1 and 0.00 eV at 0. DD-RSH-CAM wasn't run in that cell, and its energies at those charges are given the same changes. Any other charge takes the change of the nearest one that was repeated without a trapped carrier. Where its own hole is spread and not trapped, that state takes the change of the one without it.", "As the Fermi level rises through the gap, the defect's charge seems to go from +2 to +1, then 0. (+2/+1) isn't settled, and came out 0.23 eV above the valence-band top and 4.03 eV below the conduction-band bottom. (+1/0) isn't settled, and came out 0.61 eV above the valence-band top and 3.65 eV below the conduction-band bottom. No negative state was found to be stable in the gap.", "Counting from the valence-band top, the study from r²SCAN's energies, in HSE06's gap of 3.7 eV, has (+1/0) at 0.25 eV. That puts (+1/0) 3.46 eV below HSE06's conduction-band bottom. That study's energy at a charge of +1 isn't plain r²SCAN's, whose self-interaction tends to spread a carrier. The trapped hole's energy is taken from its orbital, as calculated in the same structure without that carrier. Not all of that study's levels are settled.", "At a charge of 0, it has 4 N at 2.15 to 2.25 Å, where Y had 4 N at 2.12 to 2.21 Å. At a charge of +1, with one unpaired electron and 61% of the atoms' spin on one N, it has 4 N at 2.13 to 2.29 Å, where Y had 4 N at 2.12 to 2.21 Å. At a charge of +2, it has 5 N at 2.16 to 2.63 Å, where Y had 4 N at 2.12 to 2.21 Å, and lies 0.3 Å off the site, and 2 N atoms have moved 0.8 to 1.0 Å off their sites, and two N have formed a bond of 1.59 Å.", "The defect's own relaxation in DD-RSH-CAM gained 0.06 eV at +2, 0.07 eV at +1 and 0.01 eV at 0.", "The following capture's numbers are only for information, and aren't settled, since its level isn't. At a charge of +1 the defect can capture an electron from the conduction-band bottom, which frees 3.65 eV. The atoms then move, by 2.4 amu^½ Å in mass-weighted distance, and give 0.73 eV to phonons, so the emission peaks at 2.91 eV. Of that relaxation, 0.17 eV is the correction for the cell's size, mostly for the ions' polarisation beyond it. The motion and its forces are only those within the cell. By the forces that set off that motion, the phonons' mean energy is 65 meV, and so the Huang–Rhys factor is 11. That makes the band 0.51 eV wide at half its height in the cold, and 0.56 eV at 300 K. The two states' parabolas cross 2.9 eV up, which is the classical barrier to capture without light. Any error in DD-RSH-CAM's gap passes into these energies.", "The 4f electrons of Gd are held in the core, so any band edge, level or trapping that they would bring is left out. That near the valence-band top, and at so high a charge, (+2/+1) may not lie in the gap at all, given the error of the correction for the cell's size.", "The search can miss holes that are trapped on separate anions, and the hybrid was given a further start for them only where its notes say so, on one choice of atoms. So a state with several holes may lie lower than any here, by some tenths of an eV or more, which would move or add levels on the valence band's side.", "This Gd has no valence electron left to give once the defect's charge is 0, so at +2 the further holes are on the host's atoms."]}, "run_times": ["HSE06 single point, with a search for lower states, in our DFT code (72 atoms): 175 s on 8 vCPUs (AMD EPYC).", "HSE06 relaxation, with a search for lower states, in our DFT code, 5 runs (72 atoms): 117 to 854 s each on 8 vCPUs (AMD EPYC, Intel Xeon).", "HSE06 band edges of the host in our DFT code (8 atoms): 15 s on 16 vCPUs (AMD EPYC).", "HSE06 relaxation of the host's own cell in our DFT code (8 atoms): 34 s on 8 vCPUs (AMD EPYC).", "HSE06 band edges of the host in our DFT code (8 atoms): 35 s on 8 vCPUs (Intel Xeon).", "DD-RSH-CAM single point, with a search for lower states, in our DFT code, 2 runs (72 atoms): 133 to 261 s each on 8 vCPUs (AMD EPYC, Intel Xeon).", "DD-RSH-CAM relaxation, with a search for lower states, in our DFT code, 5 runs (72 atoms): 179 to 2,472 s each on 8 vCPUs (AMD EPYC, Intel Xeon).", "DD-RSH-CAM band edges of the host in our DFT code (8 atoms): 25 s on 16 vCPUs (AMD EPYC).", "DD-RSH-CAM relaxation of the host's own cell in our DFT code (8 atoms): 42 s on 8 vCPUs (AMD EPYC).", "DD-RSH-CAM band edges of the host in our DFT code (8 atoms): 39 s on 8 vCPUs (AMD EPYC).", "HSE06 single point of a reference in our DFT code, 2 runs (2 atoms): 35 to 66 s each on 8 vCPUs (AMD EPYC, Intel Xeon).", "r²SCAN single point, with a search for lower states, in our DFT code, 3 runs (72 atoms): 29 to 71 s each on 8 vCPUs (AMD EPYC, Intel Xeon).", "r²SCAN single point of a reference in our DFT code, 2 runs (2 atoms): 4 to 10 s each on 8 vCPUs (AMD EPYC, Intel Xeon)."]}